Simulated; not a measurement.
{"material": "amorphous Ga₂₉In₂₉Sn₂₉Zn₁₃ oxide", "nominal_atomic_percent": {"Ga": 11.24, "In": 11.24, "O": 61.24, "Sn": 11.24, "Zn": 5.04}, "how_its_cells_were_made": "The learned potential PET-MAD-S 1.6 cooled 6 melts of about 98 atoms (starting temperature 3400 to 4200 K) at 76 to 93 K/ps, with its pressure corrected to DFT's, to 45% of their starting temperature, and then to 300 K in a few ps. VASP, in r²SCAN+rVV10 without spin, then relaxed each glass's atoms and volume at 0 K. Springs kept the hot anions from pairing. So fast a quench leaves more disorder than a real glass has, and the composition may really crystallise or unmix.", "cell": "Number 1 of 6. One cell's values scatter about the glass's.", "atoms_in_the_cell": {"Ga": 11, "In": 11, "O": 60, "Sn": 11, "Zn": 5}, "structure": {"method": "A learned potential's quench, last relaxed in r²SCAN+rVV10 by our DFT code.", "cubic_cell_side_angstrom": 10.717, "positions_angstrom": {"Ga": [[7.12, 6.04, 7.07], [6.68, 4.29, 10.53], [6.51, 6.45, 2.31], [9.2, 0.86, 2.19], [0.65, 1.64, 9.58], [3.96, 5.42, 9.89], [7.17, 3.15, 2.46], [0.6, 4.09, 3.86], [8.87, 6.24, 4.14], [3.09, 1.62, 7.54], [9.16, 6.46, 9.61]], "In": [[6.3, 8.99, 7.63], [3.53, 5.15, 2.56], [5.68, 2.74, 7.92], [3.05, 10.22, 5.1], [2.05, 1.97, 1.61], [1.64, 7.44, 0.07], [9.99, 4.27, 1.09], [3.61, 10.24, 10.08], [6.51, 0.73, 10.57], [6.27, 7.62, 10.31], [0.53, 1.87, 6.05]], "O": [[8.42, 7.81, 0.18], [9.9, 5.55, 8.08], [1.99, 5.55, 4.12], [7.36, 1.99, 6.0], [7.3, 4.87, 3.0], [8.14, 7.4, 2.92], [2.01, 0.92, 10.56], [4.84, 0.3, 0.91], [5.12, 4.04, 9.52], [1.49, 2.42, 8.11], [6.02, 8.27, 1.58], [8.41, 4.87, 10.47], [2.32, 5.67, 8.84], [3.06, 5.94, 0.71], [1.16, 4.57, 6.48], [7.3, 10.21, 6.33], [2.87, 9.07, 1.21], [10.23, 7.99, 8.91], [6.17, 1.84, 3.35], [2.48, 8.62, 9.22], [6.52, 7.45, 6.08], [0.31, 3.38, 10.14], [5.65, 9.46, 3.97], [10.02, 3.12, 4.83], [6.62, 2.73, 0.75], [10.01, 0.52, 9.26], [3.93, 6.23, 6.22], [5.56, 9.44, 9.53], [0.31, 0.71, 2.16], [7.48, 6.98, 8.59], [9.65, 2.63, 7.5], [0.15, 9.06, 0.66], [4.26, 8.88, 6.64], [2.05, 2.83, 4.66], [3.88, 3.2, 6.99], [4.7, 6.85, 8.95], [9.97, 7.6, 5.14], [8.38, 5.51, 5.71], [4.43, 4.09, 4.35], [4.37, 1.03, 8.64], [0.85, 7.66, 2.57], [8.38, 10.55, 3.62], [10.65, 6.17, 0.24], [2.07, 0.5, 6.55], [6.99, 4.26, 7.38], [4.99, 6.51, 3.37], [9.92, 0.24, 6.27], [3.76, 3.11, 1.99], [0.92, 9.64, 4.29], [8.0, 9.82, 8.7], [2.98, 0.54, 3.1], [1.02, 3.65, 2.12], [4.63, 0.97, 5.32], [7.19, 1.69, 8.85], [8.94, 2.64, 2.16], [8.26, 10.57, 0.88], [5.9, 5.78, 0.65], [10.1, 5.38, 3.12], [3.13, 8.34, 4.18], [1.53, 7.61, 6.53]], "Sn": [[4.88, 7.68, 4.97], [3.01, 4.49, 5.72], [1.29, 9.68, 2.27], [3.15, 7.44, 7.74], [4.13, 2.2, 3.76], [0.75, 4.4, 8.42], [1.27, 7.49, 4.52], [6.6, 0.45, 4.77], [9.41, 9.44, 10.05], [8.55, 0.76, 7.63], [8.55, 3.59, 6.17]], "Zn": [[9.8, 7.3, 1.67], [9.71, 9.63, 4.94], [10.42, 7.28, 7.15], [4.59, 9.53, 2.18], [7.47, 9.23, 2.38]]}}, "density": {"method": "The volume that VASP's r²SCAN+rVV10 gave after the learned potential's quench.", "known_error": "It was 4% from the measured density (root mean square) in 45 oxide glasses and dense films.", "g_per_cm3": 6.24}, "thermal_conductivity": {"method": "Calculated by the harmonic theory of Allen and Feldman, in r²SCAN+rVV10 without spin, by our plane-wave PAW DFT code. That relaxed the cell's atoms again at its volume, to 0.003 eV/Å, and found its force constants by perturbation theory, at 500 eV and Γ. They were interpolated to 4×4×4 wavevectors, with the long-ranged forces of the Born charges. A mode's diffusivity sums its couplings to the others by the heat flux, and we gave that sum's delta function a Gaussian's standard deviation of 1.1 meV, which is four spacings of the lower half of the modes. The modes have Bose–Einstein statistics, and the structure is frozen at every temperature. Anharmonicity, the long free paths of sound waves, any electrons' heat and a film's interfaces are left out.", "known_error": "It usually reads low, and it failed its check on films. For about 55 bulk oxide glasses at room temperature, it gave a median 0.8 of the measured value, and 0.65 to 1.1 for eight in ten. About a quarter of those were measured as diffusivities, which we multiplied by our own heat capacities. For 19 oxide and nitride films the median was 0.8 too, but that range was 0.5 to 1.6, and it predicted the changes between one laboratory's films no better than assuming none. In–Zn and In–Ga–Zn oxides read 0.45 to 0.75, and no oxide of Hf or Zr could be checked. Other temperatures are nearly unchecked, and the cold values can be much lower still, as Si₃N₄'s was at 100 K.", "cautions": ["Some of these results are doubtful; see the notes after them."], "at_300_k_w_per_m_k": 0.803, "along_x_y_and_z_at_300_k_w_per_m_k": [0.781, 0.797, 0.831], "by_temperature_w_per_m_k": {"100 K": 0.458, "150 K": 0.599, "200 K": 0.694, "250 K": 0.758, "300 K": 0.803, "400 K": 0.858, "500 K": 0.887, "600 K": 0.905}, "notes_on_the_results": {"cautions": ["In this cell, some interpolated modes away from Γ are imaginary, and are left out."]}}, "dielectric_response": {"method": "Perturbation theory in r²SCAN+rVV10 by our DFT code, on a shifted 2×2×2 mesh, with the ions' part from the harmonic modes at Γ. One soft mode can dominate that part in a cell.", "known_error": "These weren't themselves checked against measurements. In 356 oxide cells both constants were a median 2% above those of a method in VASP, whose static constant erred by about 25% against measured oxides. That one was 1.6 to 1.8 times too high for five of nine films with much La or Zr, and only 0.4 to 0.6 of the four highest measured constants, those of Nb₂O₅, SrTa₂O₆, LaLuO₃ and a bismuth borate.", "electronic_dielectric_constant": 4.1, "static_dielectric_constant": 15.7, "mean_born_charges_e": {"Ga": 2.95, "In": 3.33, "O": -2.07, "Sn": 4.02, "Zn": 2.21}}, "run_times": ["r²SCAN+rVV10 relaxation, perturbation theory with a field and Allen–Feldman sums in our DFT code (98 atoms): 659 s on 16 vCPUs (AMD EPYC)."]}